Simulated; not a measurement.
{"material": "amorphous SiO₂/largely crystalline HfO₂ with an oxide layer of 50% Li and 50% Sc", "family": "dipole layers between amorphous silica and largely crystalline hafnia", "design": {"dopant": "Sc", "codopant": "Li", "share": 50}, "added_cations_1e14_per_cm2": {"Li": 3.63, "Sc": 3.63}, "method": "Learned potentials made this structure. NEP89 quenched the two films, and PET-MAD relaxed them, and then, with every mass set to 25 u, melted the middle of the stack at 5000 K, held it at 3200 K for 4.5 ps, cooled it to 1400 K in 9 ps and then to 100 K, and relaxed it. r²SCAN at 500 eV (PAW, Γ point, dipole correction) then relaxed it for up to 12 steps, towards 0.12 eV/Å. Atoms tagged 0 stayed where the potentials put them, and those tagged 2 moved as one body. The undoped stacks' and crystalline oxides' values were calculated beforehand in the DFT code, with the same PAW files. A threshold shift is the vacuum step of a blank, which is the same stack with a layer of HfO₂, less this stack's.", "check_against_measurements": "This method missed its check: for six elements, differences between mean shifts were 0.32 V off, where 0.25 was allowed and predicting no change gives 0.44. That supports a large change's direction, and not its size. The other quantities are unchecked. No measured shift was compared for Li. Measured with Sc alone, in other stacks: −0.05 V for a whole film of its oxide, with fixed charge taken out (Adachi et al., ECS Transactions 11(4), 157, 2007).", "limits": "There is no silicon channel, gate metal or fixed charge, and the layer was put at the interface by hand. The potentials have no explicit long-range electrostatics. PET-MAD's energies favour large dipoles more than r²SCAN's do, so it probably exaggerates differences between layers. The slab's free faces can set its gap. The melt's height is fixed by an assumed volume for each oxide, which the added thickness mostly repeats.", "note": "This is one small glass. Its step scatters from glass to glass by 0.6 to 1.2 V, depending on the layer, so only the mean of many is a prediction. A state's shares are as the DFT code divides it among the atoms, and another division would give other shares.", "zero_of_the_shifts": "The blank only adds HfO₂ to HfO₂, which should shift nothing, yet its vacuum step lies 0.26 ± 0.05 V from that of the stack with no layer, for an unknown cause. So the zero of these shifts is unsure by about that much, and those from the blank were mostly more negative than the measured ones.", "threshold_shift_of_all_cells_V": {"mean": -0.654, "standard_error": 0.082, "cells": 128, "mean_from_the_stack_with_no_layer": -0.389}, "r2SCAN": {"vacuum_step_hafnia_less_silica_eV": -1.583, "slab_gap_eV": 3.442, "highest_filled_state_shares": {"O": 0.93, "Si": 0.05, "Hf": 0.0, "Sc": 0.0, "Li": 0.02}, "lowest_empty_state_shares": {"O": 0.39, "Si": 0.0, "Hf": 0.6, "Sc": 0.01, "Li": 0.0}, "threshold_shift_V": 0.481, "largest_force_left_eV_per_angstrom": 0.089, "dopants": {"Li": {"effective_coordination_number": 3.33, "oxygen_bond_angstrom": 1.966, "share_of_its_oxygens_on_Si": 0.79, "share_of_its_oxygens_on_Hf": 0.43}, "Sc": {"effective_coordination_number": 4.06, "oxygen_bond_angstrom": 2.04, "share_of_its_oxygens_on_Si": 0.75, "share_of_its_oxygens_on_Hf": 0.44}}, "Si_O_Si_bridges": 39, "oxygens_on_one_Si": 18, "O_O_bonds": 0}, "structure_from_the_learned_potentials": {"cell_angstrom": [10.5, 10.5, 28.0], "elements": "O Si O Si O O Si Si O Si O Si O O O O Si O O O O Si Si O O O Si O O O O O Si O O O O Si O O O O Si O O Si Si Si O O O Si O O Si O O O O O O Si Si O O O O O Si Si Si Si O O O O O Hf O Hf O Hf O O O O Hf O O O Hf O O O Hf Hf O O O O O Hf O O O Hf O O O O O Hf Hf Hf Hf Hf Hf O O Hf O O O O Hf Hf O Hf O O Hf O Hf O O O O Hf Hf Hf O O O O Sc Li O O Li Sc O Sc Li O Sc Li O O O O", "tags": "1100011110000011101010000110011010101000100101000000110010011111111111001212111211112212122112111112212212221221121221222122121222221111221212111111111111111111", "positions_angstrom": [[3.181, 0.191, 10.275], [8.049, 0.732, 15.306], [5.775, 4.204, 5.526], [0.482, 7.724, 6.17], [7.397, 4.171, 7.536], [2.642, 3.642, 9.95], [3.266, 8.341, 12.538], [3.375, 0.396, 15.373], [7.202, 0.854, 13.997], [7.151, 4.893, 6.089], [1.87, 5.605, 8.405], [2.647, 4.184, 8.415], [4.549, 8.046, 6.427], [10.038, 4.964, 7.401], [6.878, 2.516, 9.597], [7.595, 5.234, 10.144], [6.56, 6.438, 9.723], [0.224, 9.252, 5.625], [7.697, 7.62, 9.6], [6.677, 8.81, 7.54], [9.29, 10.118, 15.244], [1.114, 0.074, 6.078], [10.056, 5.0, 5.77], [2.691, 8.866, 8.33], [0.391, 0.531, 7.446], [9.756, 3.763, 10.314], [2.15, 3.145, 11.412], [0.072, 7.45, 7.745], [1.223, 1.496, 5.296], [10.12, 6.202, 9.876], [0.861, 2.163, 11.492], [8.544, 4.627, 5.265], [2.384, 9.258, 9.905], [0.797, 4.043, 5.289], [5.326, 0.69, 11.952], [3.434, 2.932, 5.581], [6.987, 10.086, 9.958], [5.918, 7.465, 7.058], [4.088, 4.281, 7.68], [10.306, 6.548, 5.287], [4.56, 5.163, 13.064], [8.363, 1.619, 7.631], [0.286, 5.98, 8.426], [8.617, 4.492, 14.543], [2.669, 10.062, 6.131], [8.455, 5.849, 13.67], [9.507, 0.617, 8.253], [7.537, 9.067, 8.886], [5.611, 6.534, 8.351], [2.092, 7.518, 6.118], [8.942, 9.605, 8.358], [4.738, 3.371, 6.483], [8.676, 2.015, 11.97], [9.719, 1.173, 9.74], [7.131, 2.637, 8.021], [1.788, 3.089, 7.543], [9.314, 5.574, 12.265], [5.706, 2.26, 7.254], [6.842, 6.506, 6.121], [6.967, 6.32, 13.28], [0.854, 9.288, 10.198], [9.853, 2.25, 10.912], [5.46, 6.39, 12.61], [5.589, 6.522, 10.991], [1.899, 4.376, 12.429], [4.758, 7.82, 13.058], [2.821, 1.804, 14.795], [3.132, 8.164, 10.933], [3.748, 0.629, 11.728], [9.114, 5.18, 10.675], [1.808, 2.898, 5.905], [3.081, 8.616, 6.765], [3.605, 3.133, 17.156], [2.031, 9.014, 22.731], [0.057, 5.349, 16.987], [5.531, 9.012, 22.727], [4.782, 10.152, 15.122], [0.215, 6.753, 18.523], [8.8, 7.686, 17.964], [3.782, 2.615, 22.293], [5.689, 2.66, 18.448], [3.646, 1.728, 18.632], [7.163, 0.569, 16.713], [3.838, 5.678, 17.021], [3.784, 4.084, 20.902], [7.283, 4.083, 20.911], [5.36, 4.214, 17.136], [2.04, 6.571, 22.675], [2.231, 4.88, 15.102], [0.281, 4.087, 20.914], [7.28, 2.61, 22.297], [9.346, 6.966, 14.468], [5.618, 0.081, 18.895], [9.03, 6.57, 22.682], [3.872, 6.949, 18.582], [0.125, 1.673, 18.631], [1.984, 10.018, 15.384], [5.763, 7.857, 18.394], [1.95, 5.448, 18.918], [2.035, 3.763, 22.723], [7.285, 1.358, 20.711], [5.578, 9.435, 17.005], [3.789, 6.612, 20.716], [0.274, 1.361, 20.716], [0.474, 8.08, 16.856], [5.534, 5.202, 21.199], [0.279, 9.333, 20.917], [7.284, 6.611, 20.72], [7.057, 8.485, 16.057], [3.78, 9.332, 20.91], [9.029, 3.762, 22.731], [9.136, 3.955, 16.502], [1.979, 4.3, 17.214], [3.782, 7.864, 22.303], [1.944, 9.405, 17.473], [0.281, 7.866, 22.31], [9.031, 5.202, 21.206], [2.097, 0.203, 19.11], [5.532, 1.318, 22.663], [7.281, 7.863, 22.307], [3.78, 1.358, 20.711], [9.015, 0.336, 19.134], [7.283, 9.33, 20.912], [5.533, 6.568, 22.676], [9.051, 8.266, 16.001], [0.28, 2.614, 22.301], [3.594, 0.46, 17.065], [5.532, 10.446, 21.194], [0.283, 6.613, 20.725], [9.029, 9.014, 22.735], [2.03, 10.45, 21.2], [5.529, 3.76, 22.723], [7.328, 6.443, 18.614], [2.009, 7.925, 18.872], [8.85, 2.72, 18.141], [9.088, 5.506, 19.18], [2.029, 1.322, 22.667], [9.03, 10.45, 21.2], [7.292, 1.364, 18.621], [2.034, 5.203, 21.201], [3.73, 8.361, 16.994], [9.027, 1.32, 22.674], [0.553, 2.894, 16.587], [5.476, 5.421, 19.051], [3.762, 3.674, 14.136], [5.79, 10.268, 13.574], [5.356, 3.708, 15.26], [0.436, 0.37, 17.198], [10.099, 8.369, 9.448], [1.254, 5.77, 13.624], [2.221, 7.44, 13.412], [6.994, 1.2, 11.008], [8.089, 2.63, 13.664], [9.01, 2.08, 15.411], [0.563, 1.145, 15.429], [3.457, 6.879, 15.472], [7.365, 4.992, 17.112], [3.185, 9.979, 12.798], [3.32, 2.208, 12.089], [1.857, 2.768, 18.816]]}, "structure_after_r2SCAN": {"cell_angstrom": [10.5, 10.5, 28.0], "elements": "O Si O Si O O Si Si O Si O Si O O O O Si O O O O Si Si O O O Si O O O O O Si O O O O Si O O O O Si O O Si Si Si O O O Si O O Si O O O O O O Si Si O O O O O Si Si Si Si O O O O O Hf O Hf O Hf O O O O Hf O O O Hf O O O Hf Hf O O O O O Hf O O O Hf O O O O O Hf Hf Hf Hf Hf Hf O O Hf O O O O Hf Hf O Hf O O Hf O Hf O O O O Hf Hf Hf O O O O Sc Li O O Li Sc O Sc Li O Sc Li O O O O", "tags": "1100011110000011101010000110011010101000100101000000110010011111111111001212111211112212122112111112212212221221121221222122121222221111221212111111111111111111", "positions_angstrom": [[3.076, 0.239, 10.208], [7.943, 0.726, 15.055], [5.775, 4.204, 5.526], [0.482, 7.724, 6.17], [7.397, 4.171, 7.536], [2.658, 3.631, 9.926], [3.225, 8.399, 12.499], [3.236, 0.409, 15.14], [7.13, 0.816, 13.713], [7.151, 4.893, 6.089], [1.87, 5.605, 8.405], [2.647, 4.184, 8.415], [4.549, 8.046, 6.427], [10.038, 4.964, 7.401], [6.898, 2.498, 9.602], [7.562, 5.221, 10.119], [6.549, 6.443, 9.713], [0.224, 9.252, 5.625], [7.695, 7.614, 9.592], [6.677, 8.81, 7.54], [9.187, 10.122, 15.006], [1.114, 0.074, 6.078], [10.056, 5.0, 5.77], [2.691, 8.866, 8.33], [0.391, 0.531, 7.446], [9.766, 3.766, 10.19], [2.119, 3.171, 11.368], [0.072, 7.45, 7.745], [1.223, 1.496, 5.296], [10.101, 6.214, 9.86], [0.838, 2.191, 11.462], [8.544, 4.627, 5.265], [2.33, 9.273, 9.876], [0.797, 4.043, 5.289], [5.253, 0.662, 11.824], [3.434, 2.932, 5.581], [7.002, 10.074, 9.975], [5.918, 7.465, 7.058], [4.088, 4.281, 7.68], [10.306, 6.548, 5.287], [4.462, 5.3, 13.065], [8.363, 1.619, 7.631], [0.286, 5.98, 8.426], [8.49, 4.491, 14.4], [2.669, 10.062, 6.131], [8.398, 5.851, 13.546], [9.507, 0.617, 8.253], [7.537, 9.067, 8.886], [5.611, 6.534, 8.351], [2.092, 7.518, 6.118], [8.942, 9.605, 8.358], [4.738, 3.371, 6.483], [8.67, 2.123, 11.927], [9.714, 1.148, 9.749], [7.131, 2.637, 8.021], [1.788, 3.089, 7.543], [9.289, 5.532, 12.184], [5.706, 2.26, 7.254], [6.842, 6.506, 6.121], [6.931, 6.389, 13.19], [0.806, 9.264, 10.182], [9.839, 2.282, 10.861], [5.406, 6.471, 12.568], [5.548, 6.545, 10.952], [1.868, 4.428, 12.338], [4.746, 7.931, 12.993], [2.646, 1.831, 14.627], [3.106, 8.203, 10.902], [3.682, 0.665, 11.64], [9.093, 5.159, 10.597], [1.808, 2.898, 5.905], [3.081, 8.616, 6.765], [3.488, 3.144, 16.949], [1.904, 9.013, 22.482], [-0.057, 5.348, 16.773], [5.404, 9.011, 22.478], [4.674, 10.209, 14.924], [0.094, 6.76, 18.286], [8.678, 7.687, 17.734], [3.655, 2.614, 22.045], [5.583, 2.645, 18.203], [3.529, 1.726, 18.388], [7.051, 0.56, 16.456], [3.746, 5.68, 16.764], [3.657, 4.083, 20.654], [7.156, 4.082, 20.663], [5.246, 4.204, 16.905], [1.913, 6.57, 22.427], [2.08, 4.876, 14.935], [0.154, 4.086, 20.666], [7.154, 2.609, 22.049], [9.339, 6.943, 14.316], [5.492, 0.067, 18.64], [8.904, 6.569, 22.434], [3.754, 6.939, 18.328], [0.015, 1.654, 18.385], [1.858, 10.014, 15.152], [5.651, 7.847, 18.141], [1.846, 5.451, 18.685], [1.908, 3.762, 22.474], [7.158, 1.357, 20.463], [5.47, 9.431, 16.766], [3.662, 6.611, 20.468], [0.147, 1.36, 20.468], [0.352, 8.087, 16.634], [5.407, 5.2, 20.951], [0.152, 9.332, 20.669], [7.157, 6.61, 20.472], [6.95, 8.476, 15.806], [3.653, 9.331, 20.662], [8.902, 3.76, 22.482], [9.019, 3.954, 16.333], [1.85, 4.283, 17.005], [3.656, 7.862, 22.055], [1.829, 9.402, 17.237], [0.154, 7.865, 22.062], [8.904, 5.201, 20.958], [1.959, 0.205, 18.872], [5.406, 1.317, 22.414], [7.154, 7.862, 22.059], [3.653, 1.356, 20.463], [8.893, 0.315, 18.886], [7.156, 9.329, 20.664], [5.406, 6.567, 22.428], [8.946, 8.292, 15.787], [0.153, 2.613, 22.052], [3.43, 0.469, 16.834], [5.405, 10.445, 20.945], [0.156, 6.612, 20.477], [8.902, 9.012, 22.486], [1.903, 10.448, 20.951], [5.402, 3.759, 22.475], [7.203, 6.44, 18.372], [1.896, 7.924, 18.634], [8.715, 2.704, 17.938], [8.964, 5.502, 18.932], [1.902, 1.321, 22.419], [8.903, 10.449, 20.952], [7.177, 1.347, 18.374], [1.907, 5.202, 20.952], [3.62, 8.365, 16.753], [8.9, 1.318, 22.426], [0.412, 2.878, 16.395], [5.353, 5.417, 18.814], [3.636, 3.699, 13.982], [5.718, 10.155, 13.393], [5.264, 3.619, 15.055], [0.307, 0.349, 16.959], [10.048, 8.337, 9.455], [1.153, 5.835, 13.508], [2.219, 7.48, 13.399], [6.997, 1.184, 11.045], [7.987, 2.727, 13.553], [8.87, 2.084, 15.208], [0.444, 1.146, 15.2], [3.375, 6.922, 15.216], [7.239, 4.988, 16.887], [3.1, 10.041, 12.73], [3.302, 2.25, 12.043], [1.736, 2.76, 18.595]]}, "run_times": ["melt and quench of 2 cells with the learned potential PET-MAD, 64 runs (160 atoms): 2,253 to 5,041 s each on 4 vCPUs (AMD EPYC, Intel Xeon).", "r²SCAN relaxation, 128 runs (160 atoms): 98 to 742 s each on 16 vCPUs (AMD EPYC, Intel Xeon).", "HSE06 single point, 4 runs (160 atoms): 437 to 565 s each on 16 vCPUs (AMD EPYC)."]}